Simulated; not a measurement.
{"formula": "Ta2Mn3Sn", "space_group": "P6_3/mmc", "property": "magnetic moments under pressure", "method": {"name": "r²SCAN, from cells of slightly less and more volume with the shape and atoms relaxed, at 0 K", "program": "dft", "known_error": "In our tests of r²SCAN on three strongly magnetic metals, the net moment's fall with pressure was within 12% of the measured one in two of them, but three times too small in YFe₂, and in 29 crystals whose d ln m/d ln V was 1 or more, another meta-GGA found no magnetic order in half, and typically differed by a factor of two in the rest."}, "notes": ["r²SCAN can give V, Cr or Mn moments that are too large, or that the real metal lacks, and may then make it far too soft. In one test, on ten metals in which a third or more of the atoms were of those elements and had at least 1 μB, three bulk moduli were 24 to 43% below the measured ones, and the rest within 18%.", "The values leave out spin–orbit coupling.", "The remaining notes are on the crystal's structure and ground state.", "r²SCAN puts grey tin, the reference for Sn, about 0.1 eV per atom too far below white tin, the metal (against the real difference in Mehl et al., arXiv:2010.07168). So a metal's formation energy can be about 0.1 eV too high for each Sn atom, as our fit to measured intermetallics also finds, with a wide scatter. That changes its energy above the hull only where elemental Sn is a competing phase.", "A non-collinear magnetic order, of which none was calculated, may be lower.", "r²SCAN can give a metal moments that are too large, or that the real one lacks, and can choose the wrong order.", "r²SCAN's large moments on Mn made several metals' volumes over 5% too large in our tests."], "caution": "The crystal's structure or ground state is in some doubt; see the notes after the results.", "values": {"log_moment_slope_with_log_volume": 1.49, "hydrostatic_bulk_modulus_GPa": 133}, "structure": {"cell": {"a": 5.099, "c": 8.445}, "sites": [["Ta", "4f", "1/3", "2/3", 0.0666], ["Mn", "6h", 0.823, 0.646, 0.25], ["Sn", "2a", 0, 0, 0]], "relaxed_in": "r²SCAN", "starting_structure": "a guess, made by putting other elements into a structure that a learned potential had relaxed, and scaling its cell"}, "ground_state": {"method": "r²SCAN", "program": "dft", "energy_above_hull_meV_per_atom": 56, "magnetic_order": "antiferromagnetic"}, "notes_on_the_results": {"notes": ["With 2% less and more volume (steps of 0.02 in ln V), and the shape and atoms relaxed, in the same magnetic order, the pressure changes by +2.78 and −2.56 GPa, which is a bulk modulus of 133 GPa. Each 1% of volume changes a by 0.35% and c by 0.30%.", "The integral of the spin density's size, which is 1.75 μB per atom, changes by −3.08% when squeezed and by +2.89% when stretched, so d ln m/d ln V is 1.49.", "The remaining notes are on the crystal's structure and ground state.", "In its magnetic order, a distortion strains the crystal by up to 0.7% and shifts atoms by up to 0.08 Å, which is averaged out in the structure that is given."]}, "run_times": {"this_property": ["r²SCAN relaxation in a fixed cell, 7 runs (24 atoms, 224 k-points, spin-polarised): from 86 s to 3.1 min (both of those: 4 steps) on 16 vCPUs, summing to 18 min."]}}